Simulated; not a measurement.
{"step": "Mo((CH3)3CN)2Cl2* → Mo(CH3C(CH2)(CH3)N)((CH3)3CN)Cl2* + H*", "covered_by": "Al*, 25 in the cell, or 14.3 a nm²", "face": "Mo(110)", "about": "Part of a network of reactions for the thermal atomic layer deposition of Mo on itself. The slab was cut from the crystal at rev-vdW-DF2's lattice (a = 3.149 Å), and is 6.7 Å thick, with its lowest 50% of atoms held. In rev-vdW-DF2's tests of this slab with Cl, CO and an adatom, a finer k-mesh than the energies' moved an energy of adsorption by up to 0.03 eV (1.5%), a wider cell (where the site was the same) by 0.02 eV (0.8%), and more held layers by 0.02 eV (0.9%), where the percentages are of those energies' mean size. ", "method": "Plane-wave PAW DFT in our DFT code. rev-vdW-DF2 made the structures and vibrations, from starts that learned potentials proposed, and r²SCAN+rVV10, optB88-vdW and RPBE are single points on those structures. optB88-vdW is close kin to rev-vdW-DF2, so their agreement shows little. RPBE has no dispersion, so it binds large fragments too weakly, to the slab and to each other. A star marks what is adsorbed. Energies are electronic, with no zero-point energy unless they say so. PET-MAD ran with D3 dispersion. The slab is Mo100, with its lowest 50 atoms held, in a cell of 1.75 nm² by 27.5 Å, with a dipole correction. Its k-mesh is 2×2 shifted for structures and 3×3 for energies, which are extrapolated from a Gaussian smearing of 0.2 eV. Each energy had a search for lower electronic states. rev-vdW-DF2's also tested for a magnet, and the other methods have spin only where it found one. In a bond or a structure the slab's atoms are marked (s) and the layer's (l), and z is from the slab's highest atom under the layer alone. Atoms count as bonded within 1.22 times the sum of their covalent radii plus 0.1 Å, and hollows of different stacking aren't told apart. Wavenumbers are with the slab held still, so by the reduced mass the stretch of a bond to one of its atoms is too low, by up to about half where that atom is much the lighter. The layer is held still too, so the stretch of a heavy atom's bond to one of its light atoms can be several times too low. The layer serves as the surface. Its atoms stay near their places in the lowest arrangement found in which all touch the slab, and none of the slab's moves by over about 1.8 Å. Each energy is taken against that layer alone. Whatever the equation names is added to the whole layer. Whether such a layer would form, or last at a process's temperature, isn't tested here. Each reactant and product is at its lowest found, in a cell of its own with the whole layer.", "the_layer_alone_in_rev-vdW-DF2": {"copies_by_their_bonds": {"Al to 3 Mo": 25}, "contacts_of_bonding_length_between_copies": {"Al–Al": 75}}, "search": "The learned potential PET-MAD began 18 scans and 40 guesses with the bonds half made, and refined the lowest. DFT tried 2 of its lowest paths, and a lower one may exist. Moves between sites are taken to be faster than the step.", "known_errors": ["Against 15 barriers of small molecules on Ru, Rh, Ir and NiAl, derived from measurements (three are those of functionals that match molecular beams, one of them RPBE), the mean absolute error was 0.41 eV (46% of the mean size) in rev-vdW-DF2, 0.50 (55%) in r²SCAN+rVV10, 0.35 (39%) in optB88-vdW and 0.16 (18%) in RPBE. On average rev-vdW-DF2 put the 7 from the gas 0.56 eV (77%) too low, the 5 splittings on the surface 0.29 eV (31%) too low and the 3 recombinations 0.28 eV (22%) too high. In rev-vdW-DF2, 29 differences between them of over 0.2 eV (0.87 on average) were 58% off, and 86% had the right sign. So rev-vdW-DF2 missed our pass mark (0.2 eV and 25%, with differences under 50% off and 85% right in sign). RPBE met it. Trends between faces are barely tested. No measured case had a halogen, a precursor or a large ligand, or was on Mo or a silicide.", "In all 26 whole reactions that were checked against tabulated enthalpies (of metal halides, carbonyls and RuO₄), all four methods put the way from the gaseous precursor to the film too far uphill, by a mean 1.6 to 1.9 eV a molecule (47% to 57% of the mean size). Their spread doesn't show this error, and how it's shared among the steps is unknown.", "That check is of clean faces. Among spectators only two values were checked, water's binding among O on Ru and CO's barrier to burning among O on Rh (with 0.44 of a layer, against the measured 0.5), and the mean absolute error was 0.18 eV (20% of the mean size) in rev-vdW-DF2, 0.33 (37%) in r²SCAN+rVV10, 0.18 (21%) in optB88-vdW and 0.27 (30%) in RPBE. These are too few for a pass.", "A lower arrangement may exist. A fragment that is no step's reactant has seldom had such a start.", "Of 161 random states and tops on covered faces, a search twice as long from another seed found one lower by over 0.1 eV for 29 (18%), by 1.12 eV at most, and only a higher one for 25. It found one for 1 of the 2 that had none.", "In 14 random cases with no spin in the narrower cells, VASP's r²SCAN+rVV10 gave the saddles' heights over their two ends within 0.008 eV of this program's on average (1.0% of their mean size), and 0.04 eV at worst."], "outcome": "The top is a saddle that was converged on DFT's forces, with a negative curvature along its mode. DFT relaxations from its two sides gave the structures before and after it. Those could stop at 0.05 eV/Å, so either may be a shelf and no true minimum.", "top_above_the_reactants_eV": {"covered": {"rev-vdW-DF2": 0.97, "r²SCAN+rVV10": 0.95, "optB88-vdW": 1.06, "RPBE": 1.13, "range": "0.18 eV, 18% of their mean size (0.11 eV without RPBE)"}, "clean": {"rev-vdW-DF2": 0.7, "r²SCAN+rVV10": 0.73, "optB88-vdW": 0.81, "RPBE": 0.86}}, "top_above_the_free_molecule_eV": {"covered": {"rev-vdW-DF2": -1.61, "r²SCAN+rVV10": -2.02, "optB88-vdW": -1.67, "RPBE": 1.06, "range": "3.08 eV, 194% of their mean size (0.41 eV without RPBE)", "signs": "differ, but only by RPBE's"}, "clean": {"rev-vdW-DF2": -4.83, "r²SCAN+rVV10": -5.39, "optB88-vdW": -4.73, "RPBE": -1.46}}, "rise_of_the_top_from_the_clean_face_eV": {"rev-vdW-DF2": 3.22, "r²SCAN+rVV10": 3.37, "optB88-vdW": 3.07, "RPBE": 2.52, "range": "0.85 eV, 28% of their mean size (0.30 eV without RPBE)", "signs": "agree"}, "rates": {"about": "By transition-state theory, at kT/h over the highest in free energy of the top and the two sides, with no tunnelling, diffusion or count of equivalent paths. Where two fragments meet, a constant is per site, and is to be multiplied by both coverages. The adsorbate's atoms vibrate harmonically on a rigid slab, with imaginary modes and those under 50 cm⁻¹ raised to that, which understates the entropy of what is loosely bound. They leave out the layer's own vibrations and the entropy of its arrangements. The products apart have no energy here, so no rise to them is counted.", "°C": [200, 300, 400], "forward": {"rev-vdW-DF2_zero_point_change_to_the_top_eV": -0.2, "rev-vdW-DF2_prefactor_over_the_top_at_300_°C_per_s": "4.3e+12", "log10_rate_constant_per_s": {"rev-vdW-DF2": [4.5, 5.9, 7.0], "r²SCAN+rVV10": [4.6, 6.1, 7.1], "optB88-vdW": [3.5, 5.1, 6.3], "RPBE": [2.7, 4.4, 5.7], "range": [1.9, 1.7, 1.4], "range_without_RPBE": [1.1, 1.0, 0.8]}}, "from_the_gas": {"about": "Of an ideal gas that is trapped at every collision, and then either leaves or takes this step, on 15 sites a nm².", "collisions_per_site_and_s_at_10_Pa": [4600.0, 4200.0, 3900.0], "log10_chance_per_collision": {"rev-vdW-DF2": [0.0, 0.0, 0.0], "r²SCAN+rVV10": [0.0, 0.0, 0.0], "optB88-vdW": [0.0, 0.0, 0.0], "RPBE": [-17.3, -15.5, -14.2], "range": [17.3, 15.5, 14.2], "range_without_RPBE": [0.0, 0.0, 0.0]}}}, "in_rev-vdW-DF2": {"apart": {"Mo((CH3)3CN)2Cl2*": "Mo to 3 Al; N to 2 Al; Cl to 1 Al (×2)"}, "along_the_path": {"before": {"eV_against_the_top_on_the_structures_mesh": -0.98, "parting_C16–H19_Å": 1.1, "bonded": "Mo to 3 Al; N to 2 Al; Cl to 1 Al (×2)"}, "top": {"eV_against_the_top_on_the_structures_mesh": 0.0, "parting_C16–H19_Å": 1.51, "bonded": "Mo to 4 Al; C to 1 Al; H to 2 Al; N to 2 Al; Cl to 1 Al (×2)"}, "after": {"eV_against_the_top_on_the_structures_mesh": -1.2, "parting_C16–H19_Å": 2.85, "bonded": "Mo to 4 Al; C to 1 Al; H to 2 Al; N to 2 Al; Cl to 1 Al (×2)"}}, "at_the_top": {"bonds_to_the_slab_Å": {"Mo1–Al(l)": [2.48, 2.78, 3.16, 3.28], "C16–Al(l)": [2.17], "H19–Al(l)": [1.86, 1.96], "N29–Al(l)": [1.96, 2.0], "Cl30–Al(l)": [2.37], "Cl31–Al(l)": [2.33]}, "own_bonds_Å": {"C2–C6": 1.54, "C6–C7": 1.54, "C6–C11": 1.54, "Mo1–N15": 1.74, "C6–N15": 1.45, "C16–C20": 1.54, "C20–C21": 1.53, "C20–C25": 1.53, "Mo1–N29": 2.13, "C20–N29": 1.51, "Mo1–Cl30": 2.52, "Mo1–Cl31": 2.71}, "bader_charge_e": -3.68, "bader_charges_e": {"Mo1": 0.62, "C2": 0.02, "C6": 0.38, "C7": 0.03, "C11": 0.02, "N15": -1.0, "C16": -0.47, "C20": 0.34, "C21": 0.01, "C25": 0.02, "N29": -1.71, "Cl30": -0.77, "Cl31": -0.77}, "work_function_eV": {"the_layer_alone": 4.58, "with_it": 3.98}, "wavenumbers_cm-1": "1322i 44 50 63 74 78 90 95 135 139 144 164 172 183 184 204 206 215 230 240 248 258 262 270 285 298 325 349 360 397 423 487 493 516 524 566 573 607 746 788 804 869 896 900 907 919 931 976 1005 1008 1028 1062 1124 1126 1173 1181 1187 1193 1206 1252 1338 1339 1343 1361 1370 1378 1414 1418 1422 1425 1427 1434 1437 1442 1446 1458 2727 2930 2933 2937 2940 2950 2975 2997 3001 3003 3006 3011 3017 3018 3025 3028 3030", "structure_Å": "Mo1 0.00 0.00 4.33; C2 -3.07 -1.76 5.97; H3 -2.28 -2.52 6.06; H4 -3.86 -1.98 6.70; H5 -3.50 -1.82 4.96; C6 -2.51 -0.35 6.23; C7 -1.90 -0.30 7.64; H8 -2.67 -0.54 8.39; H9 -1.08 -1.03 7.74; H10 -1.51 0.70 7.87; C11 -3.62 0.70 6.08; H12 -4.06 0.66 5.07; H13 -4.42 0.49 6.81; H14 -3.24 1.71 6.26; N15 -1.45 -0.08 5.27; C16 0.47 4.48 4.31; H17 -0.62 4.71 4.20; H18 0.87 5.28 4.95; H19 1.73 4.57 3.49; C20 0.61 3.07 4.93; C21 1.98 2.91 5.60; H22 2.12 3.69 6.37; H23 2.05 1.93 6.09; H24 2.81 2.98 4.88; C25 -0.48 2.94 6.00; H26 -0.37 1.99 6.54; H27 -0.39 3.77 6.72; H28 -1.48 2.98 5.54; N29 0.41 2.03 3.85; Cl30 2.48 -0.43 4.48; Cl31 0.15 -2.70 4.46; Al(l) 1.54 2.02 2.24; Al(l) -0.69 -0.74 2.06; Al(l) 2.17 -0.70 2.14; Al(l) -1.11 1.85 2.57; Al(l) 0.45 4.61 2.14; Al(l) 3.22 4.46 2.22; Al(l) 0.45 -3.40 2.25"}}, "doubts": ["Some of these results are doubtful; see the notes after them."], "notes_on_the_results": {"doubts": ["In rev-vdW-DF2 1 of 4 starts of Mo((CH3)3CN)2Cl2* didn't stay as they were. The lowest of those became Mo((CH3)3CN)2Cl* + Cl*, 0.16 eV below the given state, which may be short-lived.", "On PET-MAD 66 of 112 starts of Mo((CH3)3CN)2Cl2* broke up, so it may split as it lands. Its state is only the lowest that stayed whole.", "In rev-vdW-DF2 1 of 5 starts of Mo((CH3)3CN)2Cl2* on the clean face didn't stay as they were. The lowest of those became Mo((CH3)3CN)2Cl* + Cl*, 0.01 eV below the given state, which may be short-lived.", "On PET-MAD 58 of 112 starts of Mo((CH3)3CN)2Cl2* on the clean face broke up, so it may split as it lands. Its state is only the lowest that stayed whole."]}, "run_times": ["a search for a fragment's layers with the learned potential PET-MAD (129 atoms): 884 s on 16 vCPUs (AMD EPYC).", "anneals by molecular dynamics, and relaxations with a learned potential, and not DFT (125 atoms): 42 s on one shared H100.", "relaxations with a learned potential, and not DFT (125 atoms): 1 s on one shared H100.", "rev-vdW-DF2 relaxation of a slab in our DFT code (125 atoms): 83 s on 16 vCPUs (AMD EPYC).", "rev-vdW-DF2 single point on a slab in our DFT code, with a search for lower electronic states, 2 runs (125 atoms): 59 to 883 s each on 16 vCPUs (AMD EPYC, Intel Xeon).", "a search for a fragment's poses with the learned potential PET-MAD (156 atoms): 2,938 s on 16 vCPUs (AMD EPYC).", "a search for a step's saddles with the learned potential PET-MAD (156 atoms): 1,699 s on 16 vCPUs (Intel Xeon).", "rev-vdW-DF2 search for a saddle and its ends in our DFT code, with the learned potential PET-MAD choosing the steps (156 atoms): 6,087 s on 16 vCPUs (Intel Xeon).", "a run of our DFT code that needed more memory, 2 runs (125 to 156 atoms): 288 to 724 s each on 16 vCPUs (AMD EPYC, Intel Xeon).", "rev-vdW-DF2 single point on a slab in our DFT code, with a search for lower electronic states, 2 runs (125 to 156 atoms): 325 to 355 s each on 32 vCPUs (AMD EPYC).", "r²SCAN+rVV10 single point on a slab in our DFT code, with a search for lower electronic states, 2 runs (125 to 156 atoms): 378 to 938 s each on 16 vCPUs (AMD EPYC, Intel Xeon).", "optB88-vdW single point on a slab in our DFT code, with a search for lower electronic states, 2 runs (125 to 156 atoms): 127 to 484 s each on 16 vCPUs (AMD EPYC, Intel Xeon).", "RPBE single point on a slab in our DFT code, with a search for lower electronic states, 2 runs (125 to 156 atoms): 136 to 193 s each on 16 vCPUs (Intel Xeon).", "rev-vdW-DF2 force constants of an adsorbate by finite differences in our DFT code, 6 runs (156 atoms): 1,182 to 3,262 s each on 16 vCPUs (AMD EPYC, Intel Xeon)."]}